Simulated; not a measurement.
{"formula": "Tl2CeDySe4", "space_group": "P2/m", "property": "a calculation that gave no result", "of": {"calculation": "an absorption spectrum", "settings": {"gap": "HSE06", "wavelength": 589, "thickness": 500}}, "method": {"name": "an absorption spectrum, for the crystal as relaxed in r²SCAN+rVV10", "program": "our DFT code"}, "notes": ["The remaining notes are on the crystal's structure and ground state.", "Dy is calculated as trivalent, with its 4f electrons held in the core, so their moment and levels are left out. Its PAW file is pslibrary's, regenerated with an added f projector that was set by agreement with VASP.", "r²SCAN leaves the 4f electron of trivalent Ce at the Fermi level, which can make an insulator a metal. A partly filled 4f shell has several states in r²SCAN, and a calculation can end in one that is up to 0.1 eV per atom above the lowest.", "The ground state leaves out spin–orbit coupling, which may narrow its gap.", "r²SCAN+rVV10 can choose the wrong magnetic order, or give one to a crystal that really has none."], "caution": "The crystal's structure or ground state is in some doubt; see the notes after the results.", "structure": {"cell": {"a": 7.335, "b": 4.226, "c": 8.036, "beta": 107.6}, "sites": [["Tl", "1a", 0, 0, 0], ["Tl", "1e", 0.5, 0.5, 0], ["Ce", "1f", 0, 0.5, 0.5], ["Dy", "1g", 0.5, 0, 0.5], ["Se", "2m", 0.2467, 0, 0.7112], ["Se", "2n", 0.2733, 0.5, 0.2928]], "relaxed_in": "r²SCAN+rVV10", "starting_structure": "a calculated one from the Alexandria database"}, "ground_state": {"method": "r²SCAN+rVV10", "program": "our DFT code", "energy_above_hull_meV_per_atom": 5, "magnetic_order_without_the_4f_moments_of_Dy": "antiferromagnetic", "kind_of_order_is_decided_in_this_method": false}, "notes_on_the_results": {"notes": ["The electrons settled in another state when the spectrum was calculated.", "The remaining notes are on the crystal's structure and ground state.", "The magnetic order is undecided, since the lowest states are too close to rank with confidence.", "The gap depends on the order: in r²SCAN+rVV10 and on the same k-points, another state, with a net moment of 1.0 μB per formula unit, has a gap that is 0.10 eV narrower.", "Beside the open 4f shell of trivalent Ce, the gap in r²SCAN+rVV10 usually opens at the 4f levels, and one of this size was typically a third of HSE06's in our tests."]}, "run_times": {"this_calculation": ["Our DFT code, r²SCAN+rVV10 single point with independent-particle optics (16 atoms, 84 k-points, 118 empty bands, k·p interpolation between the k-points, spin-polarised): 34 min on 16 vCPUs (Intel Xeon)."]}}